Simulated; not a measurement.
{"material": "In(101) on YAlO₃(100) (orthorhombic perovskite structure)", "family": "metal films on oxides and halides", "design": {"metal": "In(101)", "substrate": "YAlO3(100)"}, "interface": "In(101) on YAlO₃(100) (orthorhombic perovskite structure)", "metal_structure": "body-centred tetragonal", "model": "A clean film on a clean face, at 0 K. It is strained to a common cell with at least six of its atoms to a layer, and never to a smaller one or a multiple of that, even where the two lattices match, so it usually meets the face at many different sites. The work of adhesion is the work to part them, or twice the metal's surface energy if that is less. The contact angle follows from it by the Young–Dupré equation.", "method": "r²SCAN+rVV10 with PAW at 450 eV, in the DFT code. The learned potential PET-MAD searched for the face's reconstruction and the film's placing, and DFT relaxed the lowest that it found, with the ceramic's lower half held and the film's outer layers rigid. There is no dipole correction. Each material's crystal and surface energy, and an insulator's band edges, were calculated once beforehand, and aren't among this design's timed runs.", "check_against_measurements": {"summary": "The work of adhesion was compared with published wetting, mostly read at second hand (Harding 1970, Ogino 1973, Li 1992, Gladkikh 2015, and others). Nearly all is of liquid drops, whose works were divided by 0.78, the median ratio of the liquids' measured tensions to the calculated surface energies. On 46 pairs, changes were 0.73 J/m² off, against 0.84 for predicting none, but changes of substrate alone were no better than predicting none, and Fe, Co and Ni on silica came out about 1 J/m² too low. So the least change is supported only for a change of metal. A single contact angle, fitted to all pairs, does better, at 0.60. Pairs that reacted in the laboratory were left out, though some are allowed here, such as Ti on MgO. The angle was not scored, and the height and the barrier are unchecked. Three pairs that were found later, on Y₂O₃ and BaTiO₃, were missed by 0.4 to 0.6 J/m², and leave those figures nearly as they are. Only 16 of the listed crystals were compared, so the rest are unchecked, as are films of Sb, Bi and compounds.", "properties": {"work of adhesion": {"bar": "missed, with an error in a change of 0.73 J/m² where at most 0.45 was allowed, and 73% of signs right where 80% were needed", "least_change_taken_as_resolved": "0.8 J/m²"}}, "failed": {"a work of adhesion's change between two substrates": "an error in a change of 0.68 J/m², against a bar of 0.45 and 0.60 for predicting no change"}}, "known_limit": "The work to part is the strained film's, while the metal's surface energy is the unstrained one. The contact angle, the cap on the work of adhesion and any interface energy therefore mix the two, and may be biased where the strain changes the film's area by over 5%, as it does in this cell. The size of that bias wasn't calculated.", "caution": "Some of these results are doubtful; see the notes after them.", "work_of_adhesion_J_per_m2": 0.75, "work_to_part_J_per_m2": 0.75, "work_to_part_before_sides_relax_J_per_m2": 0.89, "work_to_part_by_PET_MAD_J_per_m2": 0.56, "contact_angle_degrees": 64, "metal_surface_energy_J_per_m2": 0.52, "ceramic_surface_energy_mean_of_both_faces_J_per_m2": 1.93, "first_layer_above_highest_ceramic_atom_angstrom": 2.39, "first_layer_to_nearest_ceramic_atom": {"In–O": {"least_angstrom": 2.3, "mean_angstrom": 2.96}, "In–Y": {"least_angstrom": 3.28, "mean_angstrom": 3.63}, "In–Al": {"least_angstrom": 3.49, "mean_angstrom": 3.82}}, "in_the_top_angstrom_of_a_cell_of_the_bare_face": "4 O, 1 Y and 2 Al", "area_angstrom2": 114.2, "film_principal_strains": [0.0613, 0.0294], "angle_as_laid_between_film_shortest_in_plane_bond_and_face_shortest_repeat_degrees": 82.0, "k_mesh": [3, 2, 1], "electron_barrier_with_HSE06_edges_eV": 2.82, "ceramic_HSE06_gap_on_its_mesh_eV": 7.38, "barrier_range_over_the_middle_atoms_eV": 0.25, "barrier_definition": "The bulk's HSE06 conduction edge, lined up on the electrostatic potential at the slab's middle atoms, less the slab's r²SCAN+rVV10 Fermi level. The range is the span of those atoms' line-ups. That span is between single sites of a thin, relaxed slab, and isn't the mean's error. In 173 test designs the innermost atoms alone moved the mean by at most about 0.25 eV.", "bulk_HSE06_and_r2SCAN_edges_seconds_on_16_CPUs": 37, "crystals": ["YAlO₃ is indexed in Pnma, with a = 5.310 Å, b = 7.362 Å, c = 5.168 Å, as DFT relaxed it. It started from the Materials Project's entry mp-3792, which PET-MAD relaxed first."], "structure_relaxed_by_PET_MAD": {"cell_angstrom": [[-7.362, 5.168, 0.0], [-7.362, -10.337, 0.0], [0.0, 0.0, 31.198]], "elements": ["O", "O", "O", "O", "O", "O", "Y", "Y", "Y", "O", "O", "O", "Al", "Al", "Al", "Al", "Al", "Al", "O", "O", "O", "Y", "Y", "Y", "O", "O", "O", "O", "O", "O", "O", "O", "O", "O", "O", "O", "Y", "Y", "Y", "O", "O", "O", "Al", "Al", "Al", "Al", "Al", "Al", "O", "O", "O", "Y", "Y", "Y", "O", "O", "O", "O", "O", "O", "O", "O", "O", "O", "O", "O", "Y", "Y", "Y", "O", "O", "O", "Al", "Al", "Al", "Al", "Al", "Al", "O", "O", "O", "Y", "Y", "Y", "O", "O", "O", "O", "O", "O", "O", "O", "O", "O", "O", "O", "Y", "Y", "Y", "O", "O", "O", "Al", "Al", "Al", "Al", "Al", "Al", "O", "O", "O", "Y", "Y", "Y", "O", "O", "O", "O", "O", "O", "In", "In", "In", "In", "In", "In", "In", "In", "In", "In", "In", "In", "In", "In", "In", "In", "In", "In", "In", "In", "In", "In", "In", "In", "In", "In", "In", "In", "In", "In", "In", "In", "In", "In", "In", "In", "In", "In", "In", "In", "In", "In", "In", "In"], "positions_angstrom": [[-7.246, -8.692, 5.5], [-7.246, 1.644, 5.5], [-7.246, -3.524, 5.5], [-11.162, -3.524, 5.5], [-3.8, 1.644, 5.5], [-3.8, -3.524, 5.5], [-9.204, -2.726, 6.146], [-9.204, -7.895, 6.146], [-9.204, 2.442, 6.146], [-5.522, -5.597, 6.19], [-12.885, -5.597, 6.19], [-5.522, -0.428, 6.19], [-7.26, -5.041, 6.499], [-14.622, -5.041, 6.499], [-7.26, 0.127, 6.499], [-11.147, -5.041, 6.499], [-3.785, 0.127, 6.499], [-3.785, -5.041, 6.499], [-9.203, -4.952, 6.425], [-1.841, 0.217, 6.425], [-9.203, 0.217, 6.425], [-12.885, -2.613, 6.552], [-5.522, 2.555, 6.552], [-5.522, -2.613, 6.552], [-10.752, -1.499, 7.439], [-10.752, -6.668, 7.439], [-3.39, -1.499, 7.439], [-7.655, -1.499, 7.439], [-7.655, -6.668, 7.439], [-7.655, 3.669, 7.439], [-11.364, -4.132, 8.054], [-4.002, 1.036, 8.054], [-4.002, -4.132, 8.054], [-7.042, -9.301, 8.054], [-7.042, 1.036, 8.054], [-7.042, -4.132, 8.054], [-9.203, -0.115, 8.748], [-9.203, -5.284, 8.748], [-1.841, -0.115, 8.748], [-5.522, -7.305, 8.93], [-5.522, 3.032, 8.93], [-5.522, -2.137, 8.93], [-7.33, -2.571, 9.038], [-7.33, -7.74, 9.038], [-7.33, 2.597, 9.038], [-11.076, -2.571, 9.038], [-3.714, 2.597, 9.038], [-3.714, -2.571, 9.038], [-9.203, -2.997, 9.087], [-9.203, -8.166, 9.087], [-9.203, 2.172, 9.087], [-12.884, -5.116, 9.427], [-5.522, 0.053, 9.427], [-5.522, -5.116, 9.427], [-7.685, -1.067, 10.169], [-7.685, -6.236, 10.169], [-7.685, 4.102, 10.169], [-10.72, -1.067, 10.169], [-10.72, -6.236, 10.169], [-3.358, -1.067, 10.169], [-7.054, -8.813, 10.699], [-7.053, 1.523, 10.698], [-7.054, -3.645, 10.697], [-11.352, -3.646, 10.698], [-3.991, 1.523, 10.7], [-3.993, -3.645, 10.695], [-9.203, -2.546, 11.365], [-9.203, -7.712, 11.365], [-1.843, -2.542, 11.362], [-5.521, -5.598, 11.692], [-12.885, -5.597, 11.69], [-5.521, -0.429, 11.688], [-7.381, -5.181, 11.773], [-0.021, -0.014, 11.771], [-7.38, -0.014, 11.771], [-11.025, -5.183, 11.772], [-3.663, -0.014, 11.776], [-11.024, -0.013, 11.768], [-9.204, -4.74, 11.919], [-1.84, 0.432, 11.92], [-9.203, 0.435, 11.915], [-12.883, -2.684, 12.07], [-5.523, 2.486, 12.069], [-5.521, -2.679, 12.067], [-10.709, -1.564, 12.788], [-10.716, -6.74, 12.785], [-3.345, -1.569, 12.788], [-7.698, -1.564, 12.788], [-7.693, -6.734, 12.792], [-7.693, 3.596, 12.786], [-11.354, -4.142, 13.453], [-3.992, 1.021, 13.458], [-3.992, -4.135, 13.446], [-7.052, -9.311, 13.457], [-7.057, 1.019, 13.462], [-7.052, -4.137, 13.45], [-9.203, -0.047, 14.196], [-9.208, -5.215, 14.208], [-1.841, -0.042, 14.208], [-5.517, -7.451, 14.354], [-5.524, 2.87, 14.361], [-5.523, -2.274, 14.355], [-7.448, -2.51, 14.329], [-7.447, -7.683, 14.332], [-7.457, 2.648, 14.326], [-10.952, -2.514, 14.33], [-10.956, -7.687, 14.325], [-3.593, -2.511, 14.332], [-9.2, -3.05, 14.603], [-9.202, -8.215, 14.6], [-9.206, 2.108, 14.626], [-12.893, -5.268, 14.816], [-5.52, -0.083, 14.844], [-5.516, -5.254, 14.799], [-7.55, -1.022, 15.406], [-7.54, -6.193, 15.398], [-7.547, 4.133, 15.392], [-10.856, -1.02, 15.392], [-10.869, -6.207, 15.39], [-3.496, -1.02, 15.395], [-14.913, -6.421, 17.685], [-20.271, -3.818, 17.826], [-18.095, -6.522, 17.681], [-25.892, -6.391, 17.65], [-22.236, -6.588, 17.665], [-20.126, -8.841, 17.681], [-24.2, -8.928, 17.904], [-22.31, -11.404, 17.657], [-20.363, -14.086, 17.749], [-25.824, -11.518, 17.662], [-16.656, -3.682, 18.022], [-20.584, -2.114, 20.425], [-18.633, -4.911, 20.437], [-16.592, -7.681, 20.384], [-21.986, -5.196, 20.37], [-19.996, -8.097, 20.509], [-17.852, -10.746, 20.433], [-23.267, -8.555, 20.64], [-21.208, -11.377, 20.49], [-26.572, -9.046, 20.492], [-24.607, -11.98, 20.551], [-15.093, -4.498, 20.483], [-20.845, -0.09, 22.999], [-18.838, -2.91, 22.999], [-16.83, -5.729, 22.999], [-22.184, -3.379, 22.999], [-20.176, -6.198, 22.999], [-18.168, -9.018, 22.999], [-23.522, -6.668, 22.999], [-21.515, -9.488, 22.999], [-19.507, -12.307, 22.999], [-24.861, -9.957, 22.999], [-22.853, -12.777, 22.999], [-15.023, -6.71, 25.698], [-20.378, -4.36, 25.698], [-18.37, -7.179, 25.698], [-23.724, -4.83, 25.698], [-21.716, -7.649, 25.698], [-19.708, -10.468, 25.698], [-25.062, -8.119, 25.698], [-23.055, -10.938, 25.698], [-21.047, -13.758, 25.698], [-19.039, -1.071, 25.698], [-17.031, -3.89, 25.698]]}, "structure_relaxed_by_DFT": {"cell_angstrom": [[-7.362, 5.168, 0.0], [-7.362, -10.337, 0.0], [0.0, 0.0, 31.198]], "elements": ["O", "O", "O", "O", "O", "O", "Y", "Y", "Y", "O", "O", "O", "Al", "Al", "Al", "Al", "Al", "Al", "O", "O", "O", "Y", "Y", "Y", "O", "O", "O", "O", "O", "O", "O", "O", "O", "O", "O", "O", "Y", "Y", "Y", "O", "O", "O", "Al", "Al", "Al", "Al", "Al", "Al", "O", "O", "O", "Y", "Y", "Y", "O", "O", "O", "O", "O", "O", "O", "O", "O", "O", "O", "O", "Y", "Y", "Y", "O", "O", "O", "Al", "Al", "Al", "Al", "Al", "Al", "O", "O", "O", "Y", "Y", "Y", "O", "O", "O", "O", "O", "O", "O", "O", "O", "O", "O", "O", "Y", "Y", "Y", "O", "O", "O", "Al", "Al", "Al", "Al", "Al", "Al", "O", "O", "O", "Y", "Y", "Y", "O", "O", "O", "O", "O", "O", "In", "In", "In", "In", "In", "In", "In", "In", "In", "In", "In", "In", "In", "In", "In", "In", "In", "In", "In", "In", "In", "In", "In", "In", "In", "In", "In", "In", "In", "In", "In", "In", "In", "In", "In", "In", "In", "In", "In", "In", "In", "In", "In", "In"], "positions_angstrom": [[-7.246, -8.692, 5.5], [-7.246, 1.644, 5.5], [-7.246, -3.524, 5.5], [-11.162, -3.524, 5.5], [-3.8, 1.644, 5.5], [-3.8, -3.524, 5.5], [-9.204, -2.726, 6.146], [-9.204, -7.895, 6.146], [-9.204, 2.442, 6.146], [-5.522, -5.597, 6.19], [-12.885, -5.597, 6.19], [-5.522, -0.428, 6.19], [-7.26, -5.041, 6.499], [-14.622, -5.041, 6.499], [-7.26, 0.127, 6.499], [-11.147, -5.041, 6.499], [-3.785, 0.127, 6.499], [-3.785, -5.041, 6.499], [-9.203, -4.952, 6.425], [-1.841, 0.217, 6.425], [-9.203, 0.217, 6.425], [-12.885, -2.613, 6.552], [-5.522, 2.555, 6.552], [-5.522, -2.613, 6.552], [-10.752, -1.499, 7.439], [-10.752, -6.668, 7.439], [-3.39, -1.499, 7.439], [-7.655, -1.499, 7.439], [-7.655, -6.668, 7.439], [-7.655, 3.669, 7.439], [-11.364, -4.132, 8.054], [-4.002, 1.036, 8.054], [-4.002, -4.132, 8.054], [-7.042, -9.301, 8.054], [-7.042, 1.036, 8.054], [-7.042, -4.132, 8.054], [-9.203, -0.115, 8.748], [-9.203, -5.284, 8.748], [-1.841, -0.115, 8.748], [-5.522, -7.305, 8.93], [-5.522, 3.032, 8.93], [-5.522, -2.137, 8.93], [-7.33, -2.571, 9.038], [-7.33, -7.74, 9.038], [-7.33, 2.597, 9.038], [-11.076, -2.571, 9.038], [-3.714, 2.597, 9.038], [-3.714, -2.571, 9.038], [-9.203, -2.997, 9.087], [-9.203, -8.166, 9.087], [-9.203, 2.172, 9.087], [-12.884, -5.116, 9.427], [-5.522, 0.053, 9.427], [-5.522, -5.116, 9.427], [-7.685, -1.067, 10.169], [-7.685, -6.236, 10.169], [-7.685, 4.102, 10.169], [-10.72, -1.067, 10.169], [-10.72, -6.236, 10.169], [-3.358, -1.067, 10.169], [-7.052, -8.813, 10.674], [-7.05, 1.525, 10.673], [-7.053, -3.643, 10.673], [-11.357, -3.644, 10.673], [-3.994, 1.525, 10.675], [-3.995, -3.643, 10.67], [-9.203, -2.541, 11.377], [-9.204, -7.704, 11.379], [-1.842, -2.535, 11.372], [-5.522, -5.59, 11.672], [-12.887, -5.594, 11.672], [-5.522, -0.422, 11.671], [-7.381, -5.167, 11.778], [-0.018, -0.002, 11.777], [-7.38, 0.001, 11.774], [-11.032, -5.169, 11.776], [-3.666, -0.0, 11.778], [-11.027, 0.002, 11.771], [-9.207, -4.733, 11.893], [-1.842, 0.439, 11.893], [-9.204, 0.442, 11.887], [-12.887, -2.679, 12.063], [-5.524, 2.486, 12.07], [-5.522, -2.676, 12.063], [-10.716, -1.553, 12.758], [-10.726, -6.726, 12.761], [-3.354, -1.561, 12.761], [-7.692, -1.554, 12.762], [-7.686, -6.725, 12.763], [-7.692, 3.606, 12.762], [-11.366, -4.13, 13.418], [-4.001, 1.04, 13.422], [-3.997, -4.127, 13.411], [-7.048, -9.299, 13.418], [-7.054, 1.032, 13.419], [-7.047, -4.126, 13.41], [-9.202, -0.041, 14.202], [-9.222, -5.213, 14.216], [-1.844, -0.026, 14.213], [-5.518, -7.446, 14.322], [-5.533, 2.872, 14.336], [-5.528, -2.281, 14.324], [-7.454, -2.501, 14.296], [-7.446, -7.668, 14.302], [-7.46, 2.663, 14.301], [-10.955, -2.5, 14.289], [-10.963, -7.664, 14.302], [-3.594, -2.501, 14.302], [-9.205, -3.039, 14.535], [-9.204, -8.189, 14.537], [-9.208, 2.119, 14.576], [-12.904, -5.263, 14.836], [-5.528, -0.087, 14.84], [-5.521, -5.247, 14.806], [-7.55, -1.021, 15.37], [-7.538, -6.177, 15.352], [-7.55, 4.146, 15.353], [-10.86, -1.019, 15.354], [-10.891, -6.187, 15.359], [-3.509, -1.007, 15.342], [-15.015, -6.596, 17.685], [-20.386, -3.936, 17.883], [-18.18, -6.592, 17.648], [-25.933, -6.509, 17.619], [-22.217, -6.728, 17.658], [-20.075, -8.948, 17.73], [-24.31, -9.015, 17.94], [-22.426, -11.447, 17.641], [-20.629, -14.072, 17.804], [-26.032, -11.558, 17.729], [-16.827, -3.766, 17.99], [-20.57, -2.03, 20.39], [-18.662, -4.85, 20.411], [-16.635, -7.637, 20.343], [-22.081, -5.137, 20.305], [-20.066, -8.083, 20.497], [-17.838, -10.701, 20.353], [-23.247, -8.588, 20.591], [-21.168, -11.362, 20.398], [-26.551, -9.048, 20.443], [-24.53, -11.979, 20.447], [-15.112, -4.451, 20.414], [-20.801, -0.085, 22.889], [-18.794, -2.904, 22.889], [-16.786, -5.723, 22.889], [-22.14, -3.374, 22.889], [-20.132, -6.193, 22.889], [-18.124, -9.012, 22.889], [-23.478, -6.663, 22.889], [-21.471, -9.482, 22.889], [-19.463, -12.301, 22.889], [-24.817, -9.952, 22.889], [-22.809, -12.771, 22.889], [-14.979, -6.704, 25.588], [-20.334, -4.355, 25.588], [-18.326, -7.174, 25.588], [-23.68, -4.825, 25.588], [-21.672, -7.644, 25.588], [-19.664, -10.463, 25.588], [-25.018, -8.114, 25.588], [-23.011, -10.933, 25.588], [-21.003, -13.752, 25.588], [-18.995, -1.066, 25.588], [-16.987, -3.885, 25.588]]}, "notes_on_the_results": {"warnings": ["The first layer's atoms have moved sideways against one another by 1.1 Å in rms, so that layer has turned or rearranged under the rest of the film, and the results are for that structure. In PET-MAD this placing takes 0.56 J/m² to part, against a median of 0.53 for all 16."]}, "run_times": ["search of a film's placings with PET-MAD (164 atoms): 207 s on 16 vCPUs (AMD EPYC).", "r²SCAN+rVV10 relaxation of a slab, 5 runs (44 to 164 atoms): 107 to 355 s each on 16 vCPUs (AMD EPYC, Intel Xeon).", "r²SCAN+rVV10 levels of a slab (164 atoms): 156 s on 16 vCPUs (AMD EPYC)."]}